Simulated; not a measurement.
{"formula": "Tl2MnI5", "space_group": "P1", "property": "Bader charges", "method": {"name": "r²SCAN+U+rVV10 (U = 1.7 eV on Mn), with Bader's analysis of the density", "program": "our DFT code", "known_error": "In our tests on over 100 crystals, our DFT code's and VASP's mean charges of an element differed by 0.01 e in the median, and by about 0.3 e at most, in perchlorates, where our DFT code's match a calculation with all the electrons."}, "notes": ["Sites are numbered by element in the order of the structure's list, and are given only where an element's atoms differ by 0.05 e or more.", "A Bader charge is not an oxidation state: in a salt it's usually smaller, and in an alloy it also counts how the atoms share the space.", "Our own script averages the atoms' charges, and gives any maximum of the density on a bond between two like atoms of a non-metal or metalloid to those atoms.", "Electrons between the atoms, as in an electride, count as an atom's unless the density has a maximum there.", "The values leave out spin–orbit coupling.", "The remaining notes are on the crystal's structure and ground state.", "r²SCAN+U+rVV10 can choose the wrong magnetic order, or give one to a crystal that really has none."], "caution": "The crystal's structure or ground state is in some doubt; see the notes after the results.", "structure": {"cell": {"a": 6.626, "b": 7.355, "c": 14.032, "alpha": 82.08, "beta": 85.33, "gamma": 66.63}, "sites": [["Tl", "1a", 0, 0, 0], ["Tl", "1a", 0.0641, 0.3402, 0.6204], ["Tl", "1a", 0.2726, 0.7677, 0.5287], ["Tl", "1a", 0.5743, 0.8408, 0.2067], ["Mn", "1a", 0.0065, 0.2186, 0.2999], ["Mn", "1a", 0.5767, 0.6808, 0.7942], ["I", "1a", 0.0584, 0.8417, 0.2799], ["I", "1a", 0.0808, 0.3924, 0.1199], ["I", "1a", 0.1418, 0.8866, 0.7665], ["I", "1a", 0.3813, 0.1434, 0.3912], ["I", "1a", 0.5442, 0.9194, 0.9369], ["I", "1a", 0.5534, 0.3671, 0.7107], ["I", "1a", 0.5805, 0.3813, 0.1213], ["I", "1a", 0.7042, 0.8466, 0.62], ["I", "1a", 0.7192, 0.4919, 0.4054], ["I", "1a", 0.9759, 0.4249, 0.8554]], "relaxed_in": "r²SCAN+U+rVV10 (U = 1.7 eV on Mn)", "starting_structure": "a calculated one from the Alexandria database"}, "values": {"mean_charges_e": {"Tl": 0.61, "Mn": 1.17, "I": -0.48}, "charges_of_unlike_sites_e": {"I1": -0.59, "I2": -0.31, "I3": -0.46, "I4": -0.57, "I5": -0.51, "I6": -0.46, "I7": -0.3, "I8": -0.55, "I9": -0.58, "I10": -0.46}, "mean_basin_volumes_Å3": {"Tl": 33.2, "Mn": 15.0, "I": 45.5}}, "ground_state": {"method": "r²SCAN+U+rVV10", "program": "our DFT code", "energy_above_hull_meV_per_atom": 98, "magnetic_order": "ferromagnetic", "kind_of_order_is_decided_in_this_method": false}, "notes_on_the_results": {"notes": ["The remaining notes are on the crystal's structure and ground state.", "The crystal's relaxation began in space group Cm with 8 atoms in the primitive cell, and didn't keep that symmetry.", "The magnetic order is undecided, since the lowest states are too close to rank with confidence.", "The ground state's Fermi level lies about 1.4 eV below a gap of about 1.2 eV, with 2 holes between them for every 16 atoms.", "The crystal comes out as a metal with its U, which suits insulators: a U favours moments, and an order of charges or orbitals that would open a gap can be missed."]}, "run_times": {"this_property": ["Our DFT code, r²SCAN+U+rVV10 single point with Bader charges (32 atoms, 96 k-points, spin-polarised): 30 min on 32 vCPUs (Intel Xeon)."]}}